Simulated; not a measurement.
{"formula": "CaHf2Zn9", "space_group": "R-3m", "property": "Bader charges", "method": {"name": "r²SCAN, with Bader's analysis of the density", "program": "our DFT code", "known_error": "In our tests on over 100 crystals, our DFT code's and VASP's mean charges of an element differed by 0.01 e in the median, and by about 0.3 e at most, in perchlorates, where our DFT code's match a calculation with all the electrons."}, "notes": ["Sites are numbered by element in the order of the structure's list, and are given only where an element's atoms differ by 0.05 e or more.", "A Bader charge is not an oxidation state: in a salt it's usually smaller, and in an alloy it also counts how the atoms share the space.", "Our own script averages the atoms' charges, and gives any maximum of the density on a bond between two like atoms of a non-metal or metalloid to those atoms.", "Electrons between the atoms, as in an electride, count as an atom's unless the density has a maximum there.", "The values leave out spin–orbit coupling.", "The remaining notes are on the crystal's structure and ground state.", "r²SCAN can give a metal moments that are too large, or that the real one lacks, and can choose the wrong order."], "values": {"mean_charges_e": {"Ca": 1.35, "Hf": 1.19, "Zn": -0.41}, "charges_of_unlike_sites_e": {"Zn1": -0.38, "Zn2": -0.26, "Zn3": -0.47}, "mean_basin_volumes_Å3": {"Ca": 13.6, "Hf": 17.1, "Zn": 16.6}}, "structure": {"cell": {"a": 5.225, "c": 25.005}, "sites": [["Ca", "3a", 0, 0, 0], ["Hf", "6c", 0, 0, 0.1457], ["Zn", "3b", 0, 0, 0.5], ["Zn", "6c", 0, 0, 0.3352], ["Zn", "18h", 0.1631, 0.8369, 0.2479]], "relaxed_in": "r²SCAN", "starting_structure": "a calculated one from the Alexandria database"}, "ground_state": {"method": "r²SCAN", "program": "our DFT code", "energy_above_hull_meV_per_atom": 7, "magnetic_order": "ferromagnetic"}, "run_times": {"this_property": ["Our DFT code, r²SCAN single point with Bader charges (12 atoms, 1,024 k-points, spin-polarised): 70 s on 16 vCPUs (AMD EPYC)."]}}